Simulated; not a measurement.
{"formula": "Sr2Al6O11", "space_group": "Pnnm", "property": "point defect", "of": {"defect": "interstitial H"}, "method": {"name": "HSE06 supercell at one k-point, with the atoms relaxed from where r²SCAN left them after a search in PBEsol, and corrected for its size, with r²SCAN's changes of energy in a larger supercell of 304 atoms", "program": "VASP 6.6.1, with our DFT code for the band gap and the permittivities, and pydefect 0.10.1 for the correction", "known_error": "Hydrogen's levels were 0.09 eV from measured ones on average in eight semiconductors, though in wide gaps it came out deep where a shallow state is also seen; those tests had no larger supercell and no relaxation in the hybrid."}, "notes": ["Charges from +1 to −1 were calculated, in a supercell of 152 atoms whose images lie 9.7 Å apart. There, at one mean-value k-point, away from Γ, VASP relaxed 28 defect structures with PBEsol, and then, with r²SCAN, the best at each charge that the defect held. A relaxation stops, often at its first step in the second functional, once it is predicted to gain under 4 meV more in the first or 8 meV in the second, and that gain is counted. One that runs out of steps may have up to 50 meV left. The size correction (after Kumagai and Oba) uses a static permittivity of 9.9 to 11.2 by axis.", "Only its likeliest places were calculated, so a lower one may have been missed. Only the nearest neighbours are listed, so longer bonds may be left out.", "The remaining notes are on the crystal's structure and ground state.", "The gap in r²SCAN is typically 20 to 30% too narrow, by our tests."], "caution": "Some of these results are doubtful; see the notes after them.", "structure": {"cell": {"a": 4.883, "b": 21.936, "c": 8.404}, "sites": [["Sr", "4g", 0.0392, 0.1545, 0], ["Sr", "4g", 0.3818, 0.6386, 0], ["Al", "2a", 0, 0, 0], ["Al", "2c", 0, 0.5, 0], ["Al", "4e", 0, 0, 0.3331], ["Al", "8h", 0.0085, 0.4256, 0.321], ["Al", "8h", 0.1191, 0.286, 0.2054], ["O", "4g", 0.062, 0.2966, 0], ["O", "4g", 0.3294, 0.4551, 0], ["O", "4g", 0.3267, 0.0558, 0], ["O", "8h", 0.0033, 0.6537, 0.3187], ["O", "8h", 0.0246, 0.7843, 0.2629], ["O", "8h", 0.1504, 0.9513, 0.163], ["O", "8h", 0.1773, 0.5482, 0.1583]], "relaxed_in": "r²SCAN", "starting_structure": "a measured one from the Crystallography Open Database"}, "values": {"host_band_gap_eV": 5.94, "stable_charges": [1, -1], "transition_levels": [{"charges": "+1/-1", "above_valence_band_eV": 3.84, "below_conduction_band_eV": 2.11}]}, "ground_state": {"method": "r²SCAN", "program": "our DFT code", "energy_above_hull_meV_per_atom": 0, "magnetic_order": "none"}, "notes_on_the_results": {"notes": ["VASP then relaxed the perfect cell and three of the defect's structures in HSE06, on the same lattice. The perfect cell's atoms moved by up to 0.01 Å, which gained 0.02 eV, and the defect's structures were given the same moves beforehand. The valence-band top is the perfect cell's highest level, moved by r²SCAN's step from its k-point to the true top. The gap of 5.94 eV is HSE06's by our DFT code on r²SCAN's structure, plus the 0.01 eV by which relaxing widened it at the cell's k-point.", "With r²SCAN, VASP also relaxed the states that are stable or nearly so in a larger supercell, of 304 atoms whose images lie 12.9 Å apart, and corrected them likewise. That changed their energies by −0.05 eV at +1, 0.00 eV at 0 and +0.03 eV at −1. HSE06 wasn't run in that cell, and its energies at those charges are given the same changes.", "As the Fermi level rises through the gap, the defect's charge goes from +1 to −1. (+1/−1) lies 3.84 eV above the valence-band top and 2.11 eV below the conduction-band bottom. It takes more than one electron at once (negative U), and there the charge 0 lies 1.02 eV higher.", "Counting from the valence-band top, the study from r²SCAN's energies, in HSE06's gap of 5.93 eV on r²SCAN's structure, has (+1/−1) at 3.77 eV.", "At a charge of +1, it has 1 O at 1.00 Å. At a charge of −1, it has 2 Al at 1.79 to 2.06 Å and 1 Sr at 2.43 Å.", "The defect's own relaxation in HSE06 gained 0.03 eV at +1, 0.02 eV at 0 and 0.02 eV at −1.", "From H₂ gas at 1000 K and 1 bar, whatever else that would form, H⁺ costs −1.54 eV with the Fermi level at the valence-band top.", "HSE06 often makes so wide a gap too narrow, by a few tenths of an eV or, in the widest, by over 2 eV, so levels may lie further from one edge or both than is given, and one just inside the true gap may be missed."]}, "run_times": {"this_property": ["Our DFT code, r²SCAN single point (76 atoms, 12 k-points): 35 s on 4 vCPUs (Intel Xeon 6975P-C).", "Our DFT code, HSE06 single point with band energies (76 atoms, 8 k-points, bands at 4 k-points): 5.3 min on 32 vCPUs (AMD EPYC).", "Our DFT code, r²SCAN single point with band energies (76 atoms, 24 k-points, bands at 4 k-points): 20 s on 16 vCPUs (AMD EPYC).", "Our DFT code, r²SCAN DFPT Γ-point phonons, permittivity and Born charges with their ground state (76 atoms, 12 k-points, further k-points of its own for the field's response): 8.7 min on 16 vCPUs (AMD EPYC).", "pydefect, finite-size charge corrections, 32 runs: 2 to 5 s each on 4 vCPUs (Intel Xeon), summing to 73 s.", "Its runs, timed or not, include those on the perfect crystal, and the semilocal search for the defect's structures."]}}